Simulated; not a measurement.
{"formula": "Mn(OH)Cl", "space_group": "Pnma", "property": "surface energy and band edges", "of": {"face": "(0 0 1)", "termination": "H, with Cl at 0.48 Å beneath it as cut"}, "method": {"name": "r²SCAN+U+rVV10 (U = 1.7 eV on Mn) on a slab, with HSE06 for the band edges that are marked so", "program": "dft", "known_error": "Magnets with a gap are untested, and on ten faces of other crystals ionisation energies were on average 0.8 eV too low in r²SCAN and 0.4 eV off in HSE06, and up to 1.7 and 1.1 too low. No slab in those tests had a U."}, "notes": ["The slab was started in the crystal's magnetic order, and no other was tried at the face.", "Layers, chains or molecules can stay where the learned potential left them, with forces under the limit, so the outer atoms' moves are unsure.", "The moments are sizes, for each element's outermost atoms, however deep those lie. Each is within a sphere whose radius is about 0.4 of its atom's shortest bond, so a change in that bond at the face changes the value by that alone.", "The cut breaks no bond between nearest neighbours.", "With a U, the d or f electrons at a face may have several states, and no other was sought.", "The slab is bare and stoichiometric. A learned potential (PET-OMat) chose its cut and starting positions, from which r²SCAN+U+rVV10 relaxed it, with its middle held. A reconstruction may have been missed.", "The remaining notes are on the crystal's structure and ground state.", "In our tests on oxides of divalent Mn or Ni, the gap in r²SCAN with a U was mostly too narrow, by up to 1.8 eV.", "r²SCAN+U+rVV10 can choose the wrong magnetic order, or give one to a crystal that really has none."], "values": {"surface_energy_J_per_m2": 0.23, "cleavage_energy_meV_per_A2": 29.1, "ionisation_energy_eV": 5.63, "electron_affinity_eV": 1.83, "ionisation_energy_hse06_eV": 6.23, "electron_affinity_hse06_eV": 1.51, "gap_at_face_eV": 3.8, "tensile_surface_stress_averaged_over_directions_N_per_m": 0.2, "outer_atoms_move_out_from_slab_middle_A": {"H": -0.01}, "moment_within_spheres_of_topmost_atoms_μB": {"Mn": 4.23}, "their_moment_within_spheres_in_the_crystal_μB": {"Mn": 4.2}}, "structure": {"cell": {"a": 6.005, "b": 3.514, "c": 10.655}, "sites": [["Mn", "4c", 0.2246, 0.25, 0.0139], ["O", "4c", 0.4173, 0.25, 0.5929], ["H", "4c", 0.4296, 0.25, 0.6834], ["Cl", "4c", 0.0863, 0.25, 0.3616]], "relaxed_in": "r²SCAN+U+rVV10 (U = 1.7 eV on Mn)", "starting_structure": "a calculated one from the Open Quantum Materials Database", "slab": {"atoms": 64, "thickness_A": 21.3, "surface_cell": {"a": 6.0, "b": 7.03, "gamma": 90.0}}}, "ground_state": {"method": "r²SCAN+U+rVV10", "program": "dft", "energy_above_hull_meV_per_atom": 0, "magnetic_order": "antiferromagnetic"}, "run_times": {"this_property": ["The learned potential PET-OMat, first guess at the structure, which DFT may not use (32 atoms): 18 s on 4 vCPUs (Intel Xeon).", "The learned potential PET-OMat, screening and relaxations of candidate slabs, 4 runs: from 3.4 min (at most 96 atoms, 1 face) to 15 min (at most 200 atoms, 6 faces) on 16 vCPUs (AMD EPYC), summing to 27 min.", "r²SCAN+U+rVV10 relaxation in a fixed cell, 10 runs (spin-polarised, cell with vacuum): from 26 s (32 atoms, 9 k-points, 4 steps) to 2.4 min (96 atoms, 6 k-points, 8 steps) on 16 vCPUs (AMD EPYC), summing to 14 min.", "r²SCAN+U+rVV10 single point, 17 runs (spin-polarised): from 9 s (32 atoms, 24 k-points) to 61 s (96 atoms, 6 k-points, cell with vacuum) on 16 vCPUs (AMD EPYC), summing to 9.4 min.", "r²SCAN+U+rVV10 single point (32 atoms, 4 k-points, spin-polarised, cell with vacuum): 29 s on 4 vCPUs (AMD EPYC).", "r²SCAN+U+rVV10 single point with band energies, 7 runs (spin-polarised): from 6 s (32 atoms, 12 k-points, bands at 1 k-point) to 3.2 min (96 atoms, 6 k-points, bands at 17 k-points, cell with vacuum) on 16 vCPUs (AMD EPYC), summing to 12 min.", "HSE06 single point with band energies (32 atoms, 12 k-points, bands at 2 k-points, spin-polarised): 52 s on 16 vCPUs (AMD EPYC).", "HSE06 single point, 5 runs (spin-polarised, cell with vacuum): from 38 s (32 atoms, 4 k-points) to 3.4 min (64 atoms, 4 k-points) on 16 vCPUs (AMD EPYC), summing to 10 min.", "Together these used 20 vCPU-hours.", "These runs were for 5 cuts of its faces together."]}}